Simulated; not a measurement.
{"formula": "Ag2Ga4Al3", "space_group": "P-1", "property": "orbital make-up of the electronic states", "method": {"name": "r²SCAN, with Löwdin's projections of the states", "program": "our DFT code", "known_error": "In our tests on 61 crystals, our DFT code and VASP agreed within 0.05 eV on a centre and 1 point on a share nine times in ten, but another choice of orbitals often changes a share by 10 to 60% of itself, and typically moves a centre by 0.1 eV, or by 0.3 for an early metal's d and 0.7 for a metal's p."}, "notes": ["Our DFT code projects the states on free atoms' orbitals, made orthogonal by Löwdin's method, and our own script averages over energy, so counts and shares are approximate.", "A shell's centre is the mean energy of the middle 80% of its filled states, over all its element's atoms, and its marks are the means around their 10% and 90% points. Its count includes its share of the bonds, so a formally empty shell has one too.", "Energies are from the Fermi level, and states are counted down to −12 eV, or −17 for Ga 4s, Ga 4p and Al 3p. A shell may have gaps between its marks, so its centre is a mean and needn't be a level. Weight in a distant band can pull a mark far out, and the centre too.", "Densities of states are of both spins, and are converged to about 5%, except beside narrow peaks and in dips. Those at the Fermi level are averaged over about 0.1 eV, so beside a steep edge they take in its tail.", "The rest of the states lies in shells that aren't named, such as most elements' outer s, or in no orbital, as between the atoms. Most metals' empty p shells aren't projected on, so their neighbours' counts and shares take in part of that weight."], "values": {"filled_shells": {"Ag 4d": {"electrons_per_atom": 9.7, "centre_eV": -5.72, "lower_mark_eV": -6.7, "upper_mark_eV": -4.3}, "Ga 4s": {"electrons_per_atom": 1.2, "centre_eV": -6.08, "lower_mark_eV": -10.0, "upper_mark_eV": -1.2}, "Ga 4p": {"electrons_per_atom": 2.1, "centre_eV": -4.12, "lower_mark_eV": -8.6, "upper_mark_eV": -0.8}, "Al 3p": {"electrons_per_atom": 2.0, "centre_eV": -4.3, "lower_mark_eV": -9.0, "upper_mark_eV": -0.8}}, "states_at_the_fermi_level_per_eV_per_atom": 0.29, "mean_states_per_eV_per_atom_in_ranges_from_the_fermi_level": {"−1.5 to 0 eV": 0.32, "−0.3 to 0 eV": 0.29, "0 to 0.3 eV": 0.3, "0 to 1.5 eV": 0.35}, "shares_at_the_fermi_level_percent": {"Ga 4p": 35, "Al 3p": 27, "Ga 4s": 16, "Ag 4d": 5, "the rest": 18}, "states_at_the_fermi_level_per_eV_per_atom_of_its_element": {"Ag 4d": 0.06, "Ga 4s": 0.1, "Ga 4p": 0.23, "Al 3p": 0.24}}, "structure": {"cell": {"a": 4.498, "b": 4.737, "c": 8.379, "alpha": 90.98, "beta": 79.75, "gamma": 64.49}, "sites": [["Ag", "2i", 0.0012, 0.6488, 0.7118], ["Ga", "2i", 0.3583, 0.3274, 0.9478], ["Ga", "2i", 0.3564, -0.0235, 0.6717], ["Al", "1a", 0, 0, 0], ["Al", "2i", 0.2833, 0.7006, 0.3896]], "relaxed_in": "r²SCAN", "starting_structure": "a calculated one from the Alexandria database"}, "ground_state": {"method": "r²SCAN", "program": "our DFT code", "energy_above_hull_meV_per_atom": 125, "magnetic_order": "none"}, "notes_on_the_results": {"notes": ["Within 1.5 eV of the Fermi level the density of states, per eV and atom and averaged over about 0.1 eV, is highest (0.38) at +0.65 eV. Within 1.5 eV of the Fermi level it is lowest (0.28) at −0.05 eV."]}, "run_times": {"this_property": ["Our DFT code, r²SCAN single point with density of states (9 atoms, 360 k-points, 2,176-point k-mesh for the density of states): 97 s on 16 vCPUs (Intel Xeon)."]}}